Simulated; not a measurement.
{"formula": "C16H18Cu3N2O18P4", "space_group": "P-1", "property": "magnetic ordering temperature, exchange couplings and magnons", "method": {"name": "r²SCAN+rVV10 fit to collinear orders' energies, with a classical Monte Carlo", "program": "The DFT code and UppASD 6.0.2", "known_error": "Our tests had too few crystals with such spins to give its error."}, "notes": ["The couplings are from the energies of collinear orders, with the relaxed crystal held. 27 runs were made, in cells of up to 122 atoms. The k-meshes have 12 to 18 points.", "This fit gave KCuF₃ five times its measured temperature, so with spins on Cu its temperatures may be far too high.", "The Curie–Weiss temperature is much rougher than an ordering temperature, and can have the wrong sign where couplings compete.", "A coupling's neighbours are the number of such pairs that an atom of its first site has, on average.", "With the same couplings, quantum spins S would have mean-field and Curie–Weiss temperatures (S + 1)/S times as large as these classical ones.", "An element's sites are numbered as they come in the structure.", "The remaining notes are on the crystal's structure and ground state.", "r²SCAN binds monovalent Cu in oxides too weakly against divalent Cu and the metal, by about 0.1 eV for each Cu atom in our test against measurement. So it makes Cu₂O unstable against CuO and Cu, though the real one is stable.", "Without a U, the gap in r²SCAN+rVV10 of a compound with moments on an open d shell can be several times too narrow.", "r²SCAN+rVV10 can choose the wrong magnetic order, or give one to a crystal that really has none."], "caution": "Some of these results are doubtful; see the notes after them.", "structure": {"cell": {"a": 8.286, "b": 8.754, "c": 9.615, "alpha": 109.36, "beta": 100.13, "gamma": 108.46}, "sites": [["N", "2i", 0.2433, 0.5332, 0.1084], ["H", "2i", 0.1286, 0.5056, 0.6126], ["H", "2i", 0.1528, 0.8949, 0.4765], ["H", "2i", 0.157, 0.4098, 0.0922], ["H", "2i", 0.2098, 0.6483, 0.3216], ["H", "2i", 0.2823, 0.43, 0.8956], ["H", "2i", 0.3506, 0.9708, 0.922], ["H", "2i", 0.4236, 0.8638, 0.7698], ["H", "2i", 0.4246, 0.9504, 0.3728], ["H", "2i", 0.4918, 0.2824, 0.0644], ["Cu", "1a", 0, 0, 0], ["Cu", "2i", 0.2739, 0.2444, 0.5227], ["C", "2i", 0.1905, 0.9022, 0.6897], ["C", "2i", 0.279, 0.673, 0.2406], ["C", "2i", 0.3214, 0.5483, 0], ["C", "2i", 0.3735, 0.9663, 0.8126], ["C", "2i", 0.4002, 0.8379, 0.2682], ["C", "2i", 0.4459, 0.71, 0.0244], ["C", "2i", 0.4842, 0.4402, 0.4154], ["C", "2i", 0.4897, 0.8584, 0.1605], ["P", "2i", 0.0328, 0.7084, 0.7029], ["P", "2i", 0.0955, 0.071, 0.7282], ["O", "2i", 0.0097, 0.2262, 0.1457], ["O", "2i", 0.0992, 0.0119, 0.3765], ["O", "2i", 0.1131, 0.1374, 0.9009], ["O", "2i", 0.1248, 0.3898, 0.4444], ["O", "2i", 0.1327, 0.5864, 0.7173], ["O", "2i", 0.2098, 0.2228, 0.6979], ["O", "2i", 0.2139, 0.8502, 0.5409], ["O", "2i", 0.3979, 0.2768, 0.3704], ["O", "2i", 0.4527, 0.4846, 0.6654]], "relaxed_in": "r²SCAN+rVV10", "starting_structure": "a measured one from the Crystallography Open Database"}, "values": {"neel_temperature_K": null, "mean_field_temperature_K": 104, "curie_weiss_temperature_K": -95, "model_keeps_the_order": true, "magnon_bandwidth_meV": 46, "fastest_magnon_speed_km_per_s": 32, "mean_spins_with_what_they_induce_μB": {"Cu1": 1.0, "Cu2": 1.0}, "chief_couplings": [{"pair": "Cu1–Cu2", "distance_Å": 4.56, "neighbours": 2, "spins": "parallel", "J_meV": 0.2}, {"pair": "Cu1–Cu2", "distance_Å": 6.15, "neighbours": 2, "spins": "opposed", "J_meV": -7.5}, {"pair": "Cu2–Cu2", "distance_Å": 5.05, "neighbours": 1, "spins": "opposed", "J_meV": -22.4}]}, "ground_state": {"method": "r²SCAN+rVV10", "program": "dft", "energy_above_hull_meV_per_atom": 210, "magnetic_order": "antiferromagnetic"}, "notes_on_the_results": {"notes": ["They are fitted to E = −Σ J e·e over pairs of unit vectors, so a positive J favours parallel spins. There are 7 couplings, out to 7.4 Å, which take in those of longer bonds. Of the couplings, 4 are too small to tell from none, and taken as none. The fit misses the energies by 0.12 meV per spin, where those energies span 25 meV per spin.", "All of one atom's couplings add up to: Cu1 +15.4, Cu2 +30.1 meV. In such a sum each counts as positive where it favours this order. In the model, parallel spins lie 25 meV per spin above this order, with the structure held.", "In the model this order is stable against every small turn, so no spiral, canting or other order lies lower.", "In a classical Monte Carlo (UppASD) it orders at 9.5 K, against 104 K in mean field. Its couplings of over a twentieth of the strongest join the spins only into chains. The Monte Carlo's figure then rests on what little holds the order together, and on the shape of the sample that was simulated, so it isn't given as a value. Whether and where the real crystal orders would also depend on quantum fluctuations and on the anisotropy, which is left out.", "The magnons are from linear spin-wave theory without anisotropy. The long waves' speed in the slowest direction couldn't be settled.", "The remaining notes are on the crystal's structure and ground state.", "Its volume ends 5% smaller than in the measured structure from which it began. The calculation leaves out thermal and zero-point expansion."]}, "run_times": {"this_property": ["r²SCAN+rVV10 single point, 27 runs (spin-polarised): from 16 s to 2.1 min (both of those: 122 atoms, 12 k-points) on 16 vCPUs, summing to 21 min.", "UppASD, classical Heisenberg Monte Carlo temperature scan with the model's ground state and spin waves (6 spins and 10 couplings per cell, supercells of some thousands of spins): 42 s on 16 vCPUs (Intel Xeon).", "Together these used 5.8 vCPU-hours."]}}